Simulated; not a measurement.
{"formula": "Cs3KOs2O8", "space_group": "P-3m1", "property": "effective masses", "method": {"name": "r²SCAN without spin–orbit coupling or phonons, as the bare bands' conductivity masses, averaged over each edge's carriers at 300 K", "program": "The DFT code and BoltzTraP2 26.3.1"}, "notes": ["A carrier's mass is the harmonic mean over directions.", "The distance to the next band is the least at one k-point, among the states within 0.1 eV of the edge.", "The masses are averaged over magnetic domains.", "Spin–orbit coupling on its heavy atoms can change the masses markedly.", "The moments are held in their order, which a real crystal may have lost at 300 K. Another order, even of nearly the same energy, can halve or double a heavy mass.", "The remaining notes are on the crystal's structure and ground state.", "With spin–orbit coupling a gap in r²SCAN is usually too narrow, so it needn't be nearer the real one than the gap without.", "The magnetic orders were compared without spin–orbit coupling, which is strong on Os, and can change which is lowest.", "r²SCAN can choose the wrong magnetic order, or give one to a crystal that really has none."], "caution": "Some of these results are doubtful; see the notes after them.", "structure": {"cell": {"a": 6.438, "c": 8.422}, "sites": [["Cs", "1a", 0, 0, 0], ["Cs", "2d", "1/3", "2/3", 0.3438], ["K", "1b", 0, 0, 0.5], ["Os", "2d", "1/3", "2/3", 0.7897], ["O", "2d", "1/3", "2/3", 0.9994], ["O", "6i", 0.185, 0.815, 0.7044]], "relaxed_in": "r²SCAN", "starting_structure": "a calculated one from the Alexandria database"}, "values": {"electron_mass_mₑ": 5.9, "electron_masses_by_direction_mₑ": {"in the ab plane": 7.2, "along c": 4.4}, "electron_density_of_states_mass_mₑ": 5.3, "effective_density_of_conduction_states_at_300_K_per_cm3": 3e+20, "distance_to_the_next_conduction_band_of_its_spin_eV": 0.01, "hole_mass_mₑ": 21, "hole_masses_by_direction_mₑ": {"in the ab plane": 18, "along c": 32}, "hole_density_of_states_mass_mₑ": 17, "effective_density_of_valence_states_at_300_K_per_cm3": 1.7e+21, "distance_to_the_next_valence_band_of_its_spin_eV": 0.0}, "ground_state": {"method": "r²SCAN", "program": "dft", "energy_above_hull_meV_per_atom": 20, "magnetic_order": "antiferromagnetic"}, "notes_on_the_results": {"notes": ["The gap of these bands, 1.29 eV, is well under HSE06's, 2.48, so their edges may be other states than the real ones, or have other shapes.", "The magnetic cell is twice as large as the crystal's primitive cell. That folds the bands, so the next band can be the same one, brought from another wavevector.", "The remaining notes are on the crystal's structure and ground state.", "Without a U, the gap in r²SCAN of a compound with moments on an open d shell can be several times too narrow."], "on_the_method": {"known_error": "We have no test on magnets or on bands as narrow as its electrons' and holes', whose masses depend strongly on the functional, and whose real carriers often hop as small polarons."}}, "run_times": {"this_property": ["r²SCAN single point with band energies, 6 runs (28 atoms, 72 k-points, spin-polarised): from 43 s (bands at 30 k-points) to 1.9 min (bands at 320 k-points) on 16 vCPUs, summing to 7.9 min.", "BoltzTraP2, band interpolation and Boltzmann transport (28 atoms, 16 bands, 328 irreducible k-points): 6 s on 4 vCPUs (AMD EPYC).", "Together these used 2.1 vCPU-hours."]}}